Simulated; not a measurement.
{"formula": "Pb(OH)Br", "space_group": "Pnma", "property": "Seebeck coefficient against doping and temperature", "of": {"carriers": "electrons"}, "method": {"name": "Boltzmann equation at a constant relaxation time, on r²SCAN's bands with spin–orbit coupling", "program": "The DFT code and BoltzTraP2 26.3.1", "known_error": "In our only tests with gaps over 1 eV in r²SCAN, on three oxides and TiCoSb, whose gaps reach 2.2 eV, it fell short of all 14 measured coefficients, typically by a third. Our checks add no k-points between the lines that a note describes, so a value can occasionally be off by several times what they show, above all where many bands cross near an edge, as in a supercell."}, "notes": ["Each mass is that of one parabolic band with as many electrons and the same conductivity or Seebeck coefficient.", "The values without an axis are for grains of all orientations side by side.", "While one sign of carrier conducts, the coefficient depends on how the relaxation time changes with energy, and not on its length. The second set of values has scattering in proportion to the density of states, which in doped crystals missed measurements by more, nearly always falling short, and sometimes had the wrong sign.", "The highest power factor is sought among the dopings of 10¹⁷ to 10²¹ per cm³ that give the coefficient the carriers' own sign, and leave the Fermi level within 0.5 eV of the gap.", "Doping only moves the Fermi level in the static crystal's bands, which is crude at 10²¹ per cm³. Phonon drag and polarons are left out, and whether the crystal can be so doped or so heated isn't calculated.", "The remaining notes are on the crystal's structure and ground state.", "The gap in r²SCAN is typically 20 to 30% too narrow, by our tests.", "With spin–orbit coupling a gap in r²SCAN is usually too narrow, so it needn't be nearer the real one than the gap without."], "values": {"net_doping_per_cm3": [1e+18, 1e+19, 1e+20, 1e+21], "seebeck_coefficient_microvolt_per_K": {"300 K": [-591, -394, -205, -65], "600 K": [-683, -485, -290, -117], "900 K": [-735, -536, -339, -154]}, "seebeck_coefficient_with_scattering_by_density_of_states_microvolt_per_K": {"300 K": [-535, -338, -154, -15], "600 K": [-625, -427, -233, -63], "900 K": [-679, -481, -285, -106]}, "seebeck_coefficient_by_axis_microvolt_per_K": {"a": {"300 K": [-558, -360, -169, -80], "600 K": [-663, -465, -273, -125], "900 K": [-730, -532, -337, -162]}, "b": {"300 K": [-593, -396, -206, -55], "600 K": [-675, -477, -281, -99], "900 K": [-719, -521, -324, -134]}, "c": {"300 K": [null, null, -242, null], "600 K": [-725, -527, -330, null], "900 K": [-774, -576, -378, -187]}}, "conductivity_over_relaxation_time_1e18_per_ohm_m_s": {"300 K": [0.024, 0.24, 2.3, 17], "600 K": [0.019, 0.19, 1.8, 15], "900 K": [0.015, 0.15, 1.5, 13]}, "conductivity_over_relaxation_time_by_axis_1e18_per_ohm_m_s": {"a": {"300 K": [0.016, 0.16, 1.4, 6.8], "600 K": [0.0097, 0.097, 0.91, 6.6], "900 K": [0.0074, 0.074, 0.72, 6.0]}, "b": {"300 K": [0.046, 0.45, 4.4, 32], "600 K": [0.035, 0.35, 3.4, 26], "900 K": [0.027, 0.27, 2.6, 21]}, "c": {"300 K": [null, null, 1.1, null], "600 K": [0.011, 0.12, 1.2, null], "900 K": [0.011, 0.11, 1.1, 11]}}, "fermi_level_above_the_conduction_band_bottom_eV": {"300 K": [-0.11, -0.05, 0.02, 0.14], "600 K": [-0.29, -0.17, -0.05, 0.12], "900 K": [-0.49, -0.31, -0.13, 0.08]}, "conductivity_mass_in_electron_masses": {"300 K": [1.2, 1.2, 1.2, 1.7], "600 K": [1.5, 1.5, 1.5, 1.9], "900 K": [1.9, 1.9, 1.9, 2.2]}, "seebeck_mass_in_electron_masses": {"300 K": [2.1, 2.1, 2.2, 2.2], "600 K": [2.2, 2.2, 2.2, 2.2], "900 K": [2.2, 2.2, 2.2, 2.1]}, "highest_power_factor_over_relaxation_time_1e10_W_per_m_K2_s": {"300 K": 10, "600 K": 22, "900 K": 31}, "doping_at_that_power_factor_per_cm3": {"300 K": 2e+20, "600 K": 5e+20, "900 K": 8e+20}, "seebeck_coefficient_at_that_power_factor_microvolt_per_K": {"300 K": -151, "600 K": -164, "900 K": -174}, "gap_of_these_bands_eV": 3.25}, "structure": {"cell": {"a": 7.447, "b": 4.11, "c": 10.078}, "sites": [["Pb", "4c", 0.1954, 0.25, 0.0822], ["O", "4c", 0.3794, 0.25, 0.4612], ["H", "4c", 0.3018, 0.25, 0.3842], ["Br", "4c", 0.4418, 0.25, 0.8187]], "relaxed_in": "r²SCAN", "starting_structure": "a calculated one from the Materials Project"}, "ground_state": {"method": "r²SCAN", "program": "dft", "energy_above_hull_meV_per_atom": 0, "magnetic_order": "none"}, "notes_on_the_results": {"notes": ["The bands have a gap of 3.25 eV, against a gap of 3.61 eV without spin–orbit coupling.", "Within 0.3 eV of their bottom, the conduction bands have minima at a point near k = (0.31, 0, 0) (2 valleys) and at a point near k = (0.31, 0.28, 0) (4 valleys, 0.13 eV higher). Here k is in the reciprocal axes of the conventional cell. Valleys with a barrier of under 15 meV between them count as one. Where two bands cross, the interpolation can make the crossing look like a valley.", "The sums count the calculated bands' states within 1.2 eV of the band edges, with BoltzTraP2's limit on the Fermi function's argument (fd._FD_XMAX) set to 60. For the second set, our script finds the mean squared velocity at each energy in bins of 0.005 meV, on up to eight randomly shifted k-meshes.", "BoltzTraP2 interpolated the bands from 507 k-points that symmetry leaves distinct, and misses further points near the edges by about 1 meV. The crystal's lattice planes lie up to 10.1 Å apart, so each k-point near a band edge was put on a line of 12 across the zone, at right angles to those planes. As a check, the sums were repeated with lines of half as many, and with a Fourier series that is smoother from one line to the next, each time with other random shifts. That changes the given tables of Seebeck coefficients and conductivities by 5% or less, with a coefficient's size taken as at least 86 μV/K and at most 500. Any that it changes by over 5%, or doesn't give, is null, as is an axis's coefficient wherever its conductivity is. So is any mass or power factor that rests on one, or itself changes by over 10%, or whose best doping isn't settled."]}, "run_times": {"this_property": ["r²SCAN+SOC single point with band energies, 4 runs (16 atoms, 36 k-points): from 7 s (bands at 4 k-points) to 28 s (bands at 152 k-points) on 16 vCPUs (AMD EPYC), summing to 64 s.", "r²SCAN+SOC single point with band energies, 2 runs (16 atoms, 36 k-points): 45 s (bands at 144 k-points) and 1.7 min (bands at 143 k-points) on 16 vCPUs (Intel Xeon).", "BoltzTraP2, band interpolation and Boltzmann transport, 3 runs (16 atoms, 14 bands): from 17 s (507 irreducible k-points) to 28 s (360 irreducible k-points) on 4 vCPUs (AMD EPYC), summing to 72 s.", "BoltzTraP2, band interpolation and search for valleys (16 atoms, 14 bands, 226 irreducible k-points): 7 s on 4 vCPUs (AMD EPYC).", "Together these used 61 vCPU-minutes."]}}